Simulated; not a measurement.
{"formula": "Ba3V2O8", "space_group": "R-3m", "property": "the optical frequencies, with the atoms that move in each", "method": {"name": "lattice dynamics at Γ, starting from the crystal as relaxed in r²SCAN0", "program": "our DFT code", "run_in": "r²SCAN0", "as_run": ["Our DFT code calculated the vibrations at Γ by perturbation theory in r²SCAN0, for the relaxed crystal. The force constants come from a coarser k-mesh than usual, and are corrected by the change that r²SCAN shows between the two."], "in_general": "The harmonic frequencies at the zone centre of the primitive cell are calculated in the ground state's own method and magnetic order, for a metal or an insulator. They leave out the longitudinal shift, anharmonicity and the rest of the zone, so they can't show that a crystal is stable. Against 15 or more crystals' measurements, r²SCAN's and HSE06's highest frequency was typically 2 or 3% off, more if soft. Our DFT code gives the force constants, or VASP the forces on displaced atoms, from which our own scripts take them. The scripts impose the crystal's symmetry and the acoustic sum rule, and find the modes."}, "notes": ["Our DFT code calculated the vibrations at Γ by perturbation theory in r²SCAN0, for the relaxed crystal. The force constants come from a coarser k-mesh than usual, and are corrected by the change that r²SCAN shows between the two."], "values": {"lowest_optical_vibration_at_Γ_in_cm⁻¹": 45, "highest_vibration_at_Γ_without_the_longitudinal_shift_in_cm⁻¹": 916}, "structure": {"cell": {"a": 5.767, "c": 21.227}, "sites": [["Ba", "3a", 0, 0, 0], ["Ba", "6c", 0, 0, 0.205], ["V", "6c", 0, 0, 0.4071], ["O", "6c", 0, 0, 0.3281], ["O", "18h", 0.16, 0.84, 0.5659]], "relaxed_in": "r²SCAN0", "starting_structure": "a measured one from the Crystallography Open Database"}, "notes_on_the_results": {"notes": ["Optical vibrations at Γ in cm⁻¹, each with the element that has the largest share of its kinetic energy: 45 (×2, 68% Ba), 99 (100% O), 105 (×2, 97% Ba), 106 (×2, 51% Ba), 110 (94% Ba), 121 (100% O), 131 (×2, 58% O), 140 (100% Ba), 165 (36% Ba), 172 (×2, 78% O), 175 (×2, 98% O), 185 (50% V), 342 (×2, 99% O), 362 (×2, 91% O), 373 (×2, 81% O), 392 (79% O), 397 (×2, 80% O), 438 (91% O), 817 (×2, 63% O), 823 (×2, 63% O), 853 (71% O), 878 (64% O), 907 (100% O), 916 (96% O). In a polar crystal these are the transverse frequencies.", "Each element's frequency in cm⁻¹, if one of its atoms moved in every primitive cell, all in step, with the other atoms held, as a root mean square over sites and directions: Ba 102, V 540 and O 490. The root mean square of all the frequencies at Γ, with the three acoustic ones as zero, is 442 cm⁻¹."]}, "run_times": {"this_calculation": ["Our DFT code, r²SCAN0 DFPT Γ-point phonons with their ground state (13 atoms, 25 k-points): 11 min on 16 vCPUs (Intel Xeon).", "Our DFT code, r²SCAN DFPT Γ-point phonons with their ground state, 2 runs (13 atoms): 7 s (25 k-points) and 11 s (4×4×4 k-mesh) on 16 vCPUs (AMD EPYC).", "Together these used 2.9 vCPU-hours."]}}